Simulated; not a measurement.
{"formula": "Ba3CdTi2O8", "space_group": "P-3m1", "property": "orbital make-up of the electronic states", "method": {"name": "r²SCAN, with Löwdin's projections of the states", "program": "our DFT code", "known_error": "In our tests on 61 crystals, our DFT code and VASP agreed within 0.05 eV on a centre and 1 point on a share nine times in ten, but another choice of orbitals often changes a share by 10 to 60% of itself, and typically moves a centre by 0.1 eV, or by 0.3 for an early metal's d and 0.7 for a metal's p."}, "notes": ["Our DFT code projects the states on free atoms' orbitals, made orthogonal by Löwdin's method, and our own script averages over energy, so counts and shares are approximate.", "A shell's centre is the mean energy of the middle 80% of its filled states, over all its element's atoms, and its marks are the means around their 10% and 90% points. Its count includes its share of the bonds, so a formally empty shell has one too.", "What a shell has below the lowest energy that is counted, as in the 2s bands of N, O and F, is left out, so its count can be short.", "In our tests against measurement (in arXiv:1505.05245 and arXiv:2007.11150), r²SCAN put the d states of Zn and Cd 1.6 to 3.2 eV too high.", "Energies are from the valence-band top, and states are counted down to −12 eV, or −17 for Ba 5p and Cd 4d. A shell may have gaps between its marks, so its centre is a mean and needn't be a level. Weight in a distant band can pull a mark far out, and the centre too.", "The shares of the highest filled and the lowest empty state are means over any states that are degenerate with them. Those within 0.3 eV can differ, since a flatter band nearby can outweigh that state.", "The empty d shell of Ba is projected on for the shares, and not for the counts.", "The d shell of Ba is wide enough to take in part of the neighbours' states, so its weight in the filled states can be too high.", "These states are calculated without spin–orbit coupling, which would split Ba 5p.", "The remaining notes are on the crystal's structure and ground state.", "In a wide-gap oxide of Ti, V, Nb, Ta, Mo or W, the gap in r²SCAN is typically 0 to 15% below the measured edge of absorption, by our tests."], "caution": "Some of these results are doubtful; see the notes after them.", "structure": {"cell": {"a": 5.928, "c": 7.548}, "sites": [["Ba", "1a", 0, 0, 0], ["Ba", "2d", "1/3", "2/3", 0.3491], ["Cd", "1b", 0, 0, 0.5], ["Ti", "2d", "1/3", "2/3", 0.7903], ["O", "2d", "1/3", "2/3", 0.0257], ["O", "6i", 0.1707, 0.8293, 0.6937]], "relaxed_in": "r²SCAN", "starting_structure": "a calculated one from the Alexandria database"}, "values": {"filled_shells": {"Ba 5p": {"electrons_per_atom": 6.0, "centre_eV": -10.39, "lower_mark_eV": -10.6, "upper_mark_eV": -9.9}, "Cd 4d": {"electrons_per_atom": 10.0, "centre_eV": -5.85, "lower_mark_eV": -6.0, "upper_mark_eV": -4.2}, "Ti 3d": {"electrons_per_atom": 2.2, "centre_eV": -1.84, "lower_mark_eV": -3.0, "upper_mark_eV": -0.9}, "O 2p": {"electrons_per_atom": 5.1, "centre_eV": -1.21, "lower_mark_eV": -2.8, "upper_mark_eV": -0.2}}, "shares_within_0.3_eV_of_the_valence_band_top_percent": {"O 2p": 94, "Ba 5d": 2, "Cd 4d": 1, "Ti 3d": 1, "the rest": 2}, "shares_within_0.3_eV_of_the_conduction_band_bottom_percent": {"Ti 3d": 22, "Ba 5d": 13, "O 2p": 5, "the rest": 60}, "shares_of_the_highest_filled_state_percent": {"O 2p": 96, "Ba 5d": 2, "the rest": 1}, "shares_of_the_lowest_empty_state_percent": {"Ti 3d": 15, "Ba 5d": 15, "O 2p": 4, "the rest": 66}}, "ground_state": {"method": "r²SCAN", "program": "our DFT code", "energy_above_hull_meV_per_atom": 29, "magnetic_order": "none"}, "notes_on_the_results": {"notes": ["The highest energy at which Ba 5p holds most of the states is −10.05 eV, and the next band begins 4.00 eV above that.", "The rest of the states lies in shells that aren't named, such as most elements' outer s, or in no orbital, as between the atoms. At the conduction-band bottom it is so large that the named shells are a poor description. Most metals' empty p shells aren't projected on, so their neighbours' counts and shares take in part of that weight."]}, "run_times": {"this_property": ["Our DFT code, r²SCAN single point with density of states, 2 runs (14 atoms, 100 k-points, 968-point k-mesh for the density of states): 19 to 20 s each on 16 vCPUs (Intel Xeon).", "Of these, the runs added for the analysis of the shells (methods run: r²SCAN) used 5.1 vCPU-minutes.", "Of these, the runs added for the analysis of the band edges (methods run: r²SCAN) used 5.3 vCPU-minutes.", "A calculation may also rest on runs that weren't added for it."]}}